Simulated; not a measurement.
{"formula": "ScMgRh5P2", "space_group": "P4/mmm", "property": "Bader charges", "method": {"name": "r²SCAN, with Bader's analysis of the density", "program": "our DFT code", "known_error": "In our tests on over 100 crystals, our DFT code's and VASP's mean charges of an element differed by 0.01 e in the median, and by about 0.3 e at most, in perchlorates, where our DFT code's match a calculation with all the electrons."}, "notes": ["A Bader charge is not an oxidation state: in a salt it's usually smaller, and in an alloy it also counts how the atoms share the space.", "Our own script averages the atoms' charges, and gives any maximum of the density on a bond between two like atoms of a non-metal or metalloid to those atoms.", "Electrons between the atoms, as in an electride, count as an atom's unless the density has a maximum there."], "structure": {"cell": {"a": 4.012, "c": 8.184}, "sites": [["Sc", "1a", 0, 0, 0], ["Mg", "1b", 0, 0, 0.5], ["Rh", "1d", 0.5, 0.5, 0.5], ["Rh", "4i", 0, 0.5, 0.2644], ["P", "2h", 0.5, 0.5, 0.1365]], "relaxed_in": "r²SCAN", "starting_structure": "a calculated one from the Alexandria database"}, "values": {"mean_charges_e": {"Sc": 1.74, "Mg": 1.62, "Rh": -0.59, "P": -0.21}, "mean_basin_volumes_Å3": {"Sc": 10.6, "Mg": 5.2, "Rh": 17.8, "P": 13.5}}, "ground_state": {"method": "r²SCAN", "program": "our DFT code", "energy_above_hull_meV_per_atom": 79, "magnetic_order": "none"}, "run_times": {"this_property": ["Our DFT code, r²SCAN single point with Bader charges (9 atoms, 648 k-points): 35 s on 4 vCPUs (AMD EPYC)."]}}